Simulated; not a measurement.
{"reaction": "Os(PF3)3 → Os(PF3)2 + PF3", "what": "Loss of PF3 from tris(trifluorophosphine)osmium as a neutral molecule, in the gas", "ligands": {"PF3": "trifluorophosphine"}, "about": "Each species is calculated as one uncharged molecule in vacuum, in its lowest form found, whatever its form in a real solid, liquid or vapour. Molecules are chosen to fill series, and some have never been made.", "series": ["Loss of PF3 from M(PF3)3 as a neutral molecule, in the gas", "Loss of PF3 from Os(PF3)ₙ as a neutral molecule, in the gas"], "method": {"program": "The DFT code, in Gaussian basis sets, with all electrons and scalar relativity (X2C).", "structures": "Shapes, conformers and spins were searched with the learned potential OrbMol-v2. The lowest few of each spin were then relaxed in PBE0-D3(BJ), which also gave the harmonic vibrations. That used x2c-TZVPPall on C and H, and the energies' basis on other atoms.", "energies": "Single points on those structures, each with a search for lower electronic states, in x2c-TZVPPall (quadruple zeta from K on) with added diffuse functions, and with no counterpoise correction. Open shells are unrestricted, and so is a singlet where that lowers it. Each species has the spin that is lowest in ωB97M-V, which is the main method. ωB97M(2) is a double hybrid. Its second-order term can fail badly for a partly filled d shell, above all in the first row.", "CCSD(T)": "On restricted Hartree–Fock orbitals, in x2c-TZVPPall, plus MP2's change on going to x2c-QZVPPall with added diffuse functions. Hf to Hg instead have cc-pwCVTZ-PP and cc-pwCVQZ-PP, with core potentials. The valence is correlated, with any shells just under it, and the rest is frozen. It isn't extrapolated to a complete basis.", "thermal_terms": "An ideal gas at 1 bar, of rigid rotors with PBE0-D3(BJ)'s unscaled harmonic vibrations. The entropy of modes under about 100 cm⁻¹ is damped by Grimme's formula. Only one conformer counts, so entropies and free energies of floppy molecules are rough. All the methods share these terms, and the spin–orbit shift.", "charges_and_bond_orders": "Intrinsic charges and spin populations come from the DFT code's own form of intrinsic atomic orbitals, and bond orders are Wiberg–Mayer indices in similar orbitals.", "spin_orbit_coupling": "Its shift is that of self-consistent two-component PBE0, in a triple-zeta basis with spin–orbit core potentials on heavy atoms. A light degenerate radical has its first-order lowering instead, and a free F, Cl or Br atom has its hydride's shift plus that lowering (an atom's from the DFT code's built-in PBE atom)."}, "check_against_measurements": "On 25 measured binding enthalpies of neutral ligands (mostly CO on transition metals, and amines and ethers on group 13), ωB97M-V is off by a mean of 13 kJ/mol (12%), and misses the marks that were set beforehand. Its changes between like molecules are 52% off, and 23 of the 27 clear ones have the right sign. The other methods' mean errors are PBE0-D3(BJ) 14% (a miss), r²SCAN-D4 17% (a miss), ωB97M(2) 27% (a miss), CCSD(T) 9.9% on 18. CCSD(T)'s leaves out 2 cases with a free Cu atom or opposed spins, withheld by a rule made after this check showed that such values can be far off.", "check_of_the_search": "Of 139 random reactions that were searched again, with 2.5 times the effort and other random starts, 0 of 263 species and 2 of 32 saddles came out over 4 kJ/mol lower. The largest fall in a barrier was 41 kJ/mol (13%). The reaction enthalpies moved by a mean of 0.1 kJ/mol (0.04%). That leaves out 1 whose repeat hadn't ended.", "doubts": ["Some of these results are doubtful; see the notes after them."], "products_less_reactants": {"enthalpy_at_298_K_kJ_per_mol": {"ωB97M-V": 200.4, "PBE0-D3(BJ)": 213.4, "r²SCAN-D4": 213.6, "ωB97M(2)": 203.7, "CCSD(T)": 187.1}, "agreement": "The 5 values agree on its sign. They span 27 kJ/mol, or 13% of ωB97M-V's.", "its_parts_kJ_per_mol": {"ωB97M-V electronic energy": 201.5, "spin–orbit shift": 4.8, "PBE0-D3(BJ) zero-point energy": -4.8, "heating to 298 K": -1.1}, "PBE0-D3(BJ)_entropy_at_298_K_J_per_mol_K": 167, "ωB97M-V_Gibbs_energy_at_1_bar_kJ_per_mol": {"298 K": 151, "500 K": 115, "700 K": 79}, "D3(BJ)_dispersion's_part_of_PBE0's_value_kJ_per_mol": 15.3}, "the_broken_bond_in_PBE0-D3(BJ)": {"ligand": "PF3", "distances_Å": {"Os–P": 2.192}, "bond_order": 0.92, "relaxed_force_constant_N_per_m": 255, "ligand's_intrinsic_charge_e": 0.06, "ligand's_Bader_charge_e": -0.05, "electronic_energy_to_part_the_unrelaxed_fragments_kJ_per_mol": 239, "their_relaxation_afterwards_kJ_per_mol": {"the rest": -24, "the ligand": -1}}, "ceilings_on_the_rate": {"method": "A rough ceiling, as no path was searched: the equilibrium constant, times the rate at which the two products would rejoin if every collision of hard spheres 5 Å across did so, and at most kT/h. A barrier to rejoining, a change of spin or the need to line up makes the real rate lower, perhaps by powers of ten. It's the forward rate alone, in the high-pressure limit, so a small molecule at a reactor's pressure can be far slower, and a surface far faster. The rates aren't checked against measurements, and an error of 10 kJ/mol changes one 8-fold at 300 °C. The methods share their entropies, whose error can be tenfold too, and isn't in the spread.", "200 °C": {"log10_of_the_rate_per_s": {"ωB97M-V": -3.5, "PBE0-D3(BJ)": -5.0, "r²SCAN-D4": -5.0, "ωB97M(2)": -3.9, "CCSD(T)": -2.0}, "spread_across_methods_in_powers_of_ten": 2.9, "in_ωB97M-V": {"set_by": "the products' parting", "ΔH_kJ_per_mol": 198, "log10_of_the_prefactor_of_exp(−ΔH/RT)_per_s": 18.3}}, "300 °C": {"log10_of_the_rate_per_s": {"ωB97M-V": 0.4, "PBE0-D3(BJ)": -0.8, "r²SCAN-D4": -0.8, "ωB97M(2)": 0.1, "CCSD(T)": 1.6}, "spread_across_methods_in_powers_of_ten": 2.4, "in_ωB97M-V": {"set_by": "the products' parting", "ΔH_kJ_per_mol": 196, "log10_of_the_prefactor_of_exp(−ΔH/RT)_per_s": 18.2}}, "400 °C": {"log10_of_the_rate_per_s": {"ωB97M-V": 3.1, "PBE0-D3(BJ)": 2.1, "r²SCAN-D4": 2.1, "ωB97M(2)": 2.8, "CCSD(T)": 4.1}, "spread_across_methods_in_powers_of_ten": 2.1, "in_ωB97M-V": {"set_by": "the products' parting", "ΔH_kJ_per_mol": 195, "log10_of_the_prefactor_of_exp(−ΔH/RT)_per_s": 18.2}}}, "species": [{"species": "Os(PF3)3", "name": "tris(trifluorophosphine)osmium", "formula": "F9OsP3", "spin": "singlet", "spins_tried": ["singlet", "triplet"], "electronic_energies_of_other_low_spins_over_this_one_kJ_per_mol": {"triplet": {"ωB97M-V": 14.2, "PBE0-D3(BJ)": 14.0, "r²SCAN-D4": 13.0, "ωB97M(2)": 31.4}}, "starts_relaxed": {"by the learned potential": 34, "by DFT, until clearly higher": 6}, "in_PBE0-D3(BJ)": {"bonds_to_the_centre": [{"ligand": "PF3", "count": 1, "distances_Å": {"Os–P": 2.107}, "bond_order": 1.28, "relaxed_force_constant_N_per_m": 408, "ligand's_intrinsic_charge_e": 0.28}, {"ligand": "PF3", "count": 2, "distances_Å": {"Os–P": 2.191}, "bond_order": 0.92, "relaxed_force_constant_N_per_m": 255, "ligand's_intrinsic_charge_e": 0.06}], "angles_degrees": {"P–Os–P": [91, 136]}, "centre's_charge_e": {"intrinsic": -0.4, "Bader": -0.04}, "dipole_moment_D": 2.08, "highest_filled_level_eV": -6.96, "orbital_gap_eV": 3.43, "zero_point_energy_kJ_per_mol": 85.6, "entropy_at_298_K_J_per_mol_K": 530, "strongest_harmonic_infrared_bands_[cm⁻¹,km/mol]": [[855, 867], [884, 346], [890, 324], [913, 468], [965, 290]], "atoms_Å": "Os 0.000 0.000 0.000; F 1.696 -1.334 2.307; P 1.759 -0.344 1.108; F 2.496 0.816 1.825; F 2.986 -0.957 0.373; F -0.398 1.437 2.830; P -1.114 0.483 1.824; F -1.699 -0.485 2.913; F -2.412 1.321 1.580; F 2.026 0.612 -2.668; P 1.113 1.139 -1.505; F 2.139 2.179 -0.958; F 0.229 2.102 -2.364"}}, {"species": "Os(PF3)2", "name": "bis(trifluorophosphine)osmium", "formula": "F6OsP2", "spin": "singlet", "spins_tried": ["singlet", "triplet"], "electronic_energies_of_other_low_spins_over_this_one_kJ_per_mol": {"triplet": {"ωB97M-V": 14.2, "PBE0-D3(BJ)": 18.2, "r²SCAN-D4": 22.0, "ωB97M(2)": 43.0}}, "starts_relaxed": {"by the learned potential": 22, "by DFT, until clearly higher": 3}, "in_PBE0-D3(BJ)": {"bonds_to_the_centre": [{"ligand": "PF3", "count": 2, "distances_Å": {"Os–P": 2.079}, "bond_order": 1.39, "relaxed_force_constant_N_per_m": 445, "ligand's_intrinsic_charge_e": 0.28}], "angles_degrees": {"P–Os–P": [89]}, "centre's_charge_e": {"intrinsic": -0.56, "Bader": -0.21}, "dipole_moment_D": 3.32, "highest_filled_level_eV": -5.84, "orbital_gap_eV": 3.03, "zero_point_energy_kJ_per_mol": 58.3, "entropy_at_298_K_J_per_mol_K": 423, "strongest_harmonic_infrared_bands_[cm⁻¹,km/mol]": [[558, 137], [578, 46], [882, 749], [891, 189], [959, 518]], "atoms_Å": "Os 0.000 0.000 0.000; F -1.755 1.890 1.865; P -1.738 0.628 0.951; F -2.512 -0.303 1.932; F -2.930 1.010 0.013; F 1.073 0.970 2.835; P 0.902 -0.232 1.858; F 2.385 -0.725 1.841; F 0.344 -1.232 2.916"}}, {"species": "PF3", "name": "phosphorus trifluoride", "formula": "F3P", "smiles": "FP(F)F", "spin": "singlet"}], "notes_on_the_results": {"doubts": ["In ωB97M-V the triplet of Os(PF3)3 is only 14 kJ/mol higher, which is too little to be sure of its spin.", "In ωB97M-V the triplet of Os(PF3)2 is only 14 kJ/mol higher, which is too little to be sure of its spin."]}, "run_times": ["search over shapes, conformers and spins, with the learned potential OrbMol-v2, 3 runs (4 to 13 atoms): 13 to 97 s each on 4 vCPUs (AMD EPYC).", "PBE0-D3(BJ) relaxations and vibrations, in the DFT code, 2 runs (9 to 13 atoms): 1,626 to 7,260 s each on 8 vCPUs (AMD EPYC).", "single points in four functionals, with PBE0's charges and bond orders, in the DFT code, 4 runs (9 to 13 atoms): 250 to 657 s each on 8 vCPUs (AMD EPYC).", "PBE0-D3(BJ) relaxations and vibrations, in the DFT code (4 atoms): 23 s on 4 vCPUs (AMD EPYC).", "single points in four functionals, with PBE0's charges and bond orders, in the DFT code (4 atoms): 13 s on 4 vCPUs (AMD EPYC).", "PBE0 single points without and with spin–orbit coupling, in the DFT code (13 atoms): 55 s on 8 vCPUs (AMD EPYC).", "CCSD(T) in a triple-zeta basis, and MP2 in a quadruple-zeta one, in the DFT code (13 atoms): 43 s on one H200.", "PBE0 single points without and with spin–orbit coupling, in the DFT code, 2 runs (4 to 9 atoms): 4 to 80 s each on 4 vCPUs (AMD EPYC).", "CCSD(T) in a triple-zeta basis, and MP2 in a quadruple-zeta one, in the DFT code (9 atoms): 764 s on 16 vCPUs (Intel Xeon).", "CCSD(T) in a triple-zeta basis, and MP2 in a quadruple-zeta one, in the DFT code (4 atoms): 8 s on 4 vCPUs (AMD EPYC).", "PBE0-D3(BJ) single points of the two unrelaxed fragments, in the DFT code (9 atoms): 127 s on 8 vCPUs (AMD EPYC)."]}